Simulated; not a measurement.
{"formula": "BaAg6Sn4", "space_group": "P-6m2", "property": "relaxed structure and formation energy", "method": {"name": "r²SCAN", "program": "dft", "known_error": "On alloys and other crystals with few anions or none in our tests, it missed measured formation enthalpies by 0.05 eV per atom and volumes by 1.5% on average. Its competing phases and elements may have used any of our builds. Put on one zero, their energies agreed within 0.13 meV per atom in nine of ten, but about one magnetic run in fifty ended in another state."}, "notes": ["A learned potential took the relaxation's first steps, and DFT finished it. No distortion of lower symmetry was looked for, except any that an order of spins or orbitals brings, so the crystal may be unstable against one.", "The values with spin–orbit coupling rest on a further run, with no atom moved. All the others leave it out.", "The hull is built from a list of measured and predicted phases of these elements, in the same method. Most of those were relaxed by a learned potential and then loosely by DFT, which in a few left the potential's cell as it was.", "In our tests the cohesive energies of 22 transition metals missed by 0.4 eV per atom on average, and a compound carries its elements' errors in proportion.", "The states at the Fermi level are averaged over about 0.1 eV.", "A label such as Ag1 counts that element's sites, in the structure's order.", "The formation energy is relative to bcc Ba, fcc Ag and grey Sn.", "Our list of phases has no other structure of this formula, so none was compared.", "r²SCAN puts grey tin, the reference for Sn, about 0.1 eV per atom too far below white tin, the metal (against the real difference in Mehl et al., arXiv:2010.07168). So a metal's formation energy can be about 0.1 eV too high for each Sn atom, as our fit to measured intermetallics also finds, with a wide scatter. That changes its energy above the hull only where elemental Sn is a competing phase."], "values": {"formation_energy_eV_per_atom": -0.113, "energy_above_hull_meV_per_atom": 88, "cohesive_energy_eV_per_atom": 3.05, "band_gap_eV": 0.0, "states_at_fermi_level_per_eV_per_atom": 0.42, "unenhanced_sommerfeld_coefficient_mJ_per_K2_per_mol_of_atoms": 1.0, "density_g_per_cm3": 8.2, "volume_Å3_per_atom": 23.19, "magnetic_order": "none", "formation_energy_with_spin_orbit_eV_per_atom": -0.112, "band_gap_with_spin_orbit_eV": 0.0, "states_at_fermi_level_with_spin_orbit_per_eV_per_atom": 0.42, "dimensions_of_bonding": 3, "is_polar": false, "nearest_neighbours_Å": {"Ag–Sn": 2.81, "Ba–Sn": 3.59}, "neighbours": {"Ba": "6 Sn at 3.59 Å and 12 Ag (6 at 3.71 and 6 at 4.01 Å)", "Ag1": "5 Sn (1 at 2.87 and 4 at 2.94 Å), 6 Ag (2 at 2.98 and 4 at 3.42 Å) and 2 Ba at 4.01 Å", "Ag2": "4 Sn (2 at 2.81 and 2 at 2.89 Å), 6 Ag (2 at 2.95 and 4 at 3.42 Å) and 2 Ba at 3.71 Å", "Sn1": "9 Ag (3 at 2.87 and 6 at 2.89 Å)", "Sn2": "6 Ag (2 at 2.81 and 4 at 2.94 Å), 2 Sn at 3.21 Å and 2 Ba at 3.59 Å"}, "lowest_mixture_of_other_formulas": [{"formula": "BaAgSn3", "space_group": "I4mm", "share_of_atoms": 0.455, "formation_energy_eV_per_atom": -0.442, "structure_is_by_analogy": true}, {"formula": "Ag", "share_of_atoms": 0.455}, {"formula": "Sn", "share_of_atoms": 0.091}], "energy_above_that_mixture_meV_per_atom": 88}, "structure": {"cell": {"a": 7.948, "c": 4.664}, "sites": [["Ba", "1a", 0, 0, 0], ["Ag", "3j", 0.5416, 0.4584, 0], ["Ag", "3k", 0.2097, 0.7903, 0.5], ["Sn", "1c", "1/3", "2/3", 0], ["Sn", "3k", 0.8013, 0.1987, 0.5]], "relaxed_in": "r²SCAN", "before_relaxation": {"source": "a calculated one from the Alexandria database", "space_group": "P-6m2", "cell": {"a": 8.006, "c": 4.71}, "sites": [["Ba", "1a", 0, 0, 0], ["Ag", "3j", 0.5402, 0.4598, 0], ["Ag", "3k", 0.2087, 0.7913, 0.5], ["Sn", "1c", "1/3", "2/3", 0], ["Sn", "3k", 0.8018, 0.1982, 0.5]]}}, "notes_on_the_results": {"notes": ["No lower state came from starting with parallel or opposed spins."]}, "run_times": {"relaxation_and_ground_state": ["The learned potential PET-MAD, first guess at the structure, which DFT may not use (11 atoms): 16 s on 4 vCPUs (AMD EPYC).", "r²SCAN single point, 8 runs (11 atoms): from 15 s (288 k-points, light settings) to 65 s (539 k-points) on 4 vCPUs, summing to 4.3 min.", "r²SCAN single point, 4 runs (spin-polarised, light settings): from 12 s (11 atoms, 200 k-points) to 94 s (22 atoms, 144 k-points) on 16 vCPUs, summing to 2.4 min.", "r²SCAN relaxation (11 atoms, 200 k-points, 4 steps): 9 s on 16 vCPUs (AMD EPYC).", "r²SCAN single point with band energies (11 atoms, 225 k-points, bands at 108 k-points): 16 s on 16 vCPUs (AMD EPYC).", "r²SCAN single point with density of states (11 atoms, 112 k-points, 896-point k-mesh for the density of states): 29 s on 4 vCPUs (AMD EPYC).", "r²SCAN+SOC single point with density of states (11 atoms, 112 k-points, 896-point k-mesh for the density of states): 35 s on 16 vCPUs (AMD EPYC).", "Together these used 75 vCPU-minutes."]}}